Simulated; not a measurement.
{"material": "amorphous Ta₆₄La₂₂Hf₁₄ oxide", "family": "optical oxide films and glasses", "design": {"base": "Ta", "second": "Hf", "second_percent": 14, "third": "La", "third_percent": 22, "fourth": null, "fourth_percent": 0}, "nominal_atomic_percent": {"Hf": 4.36, "La": 6.85, "O": 68.85, "Ta": 19.94}, "method": "One cell of this glass, which learned potentials quenched from the melt and DFT then relaxed. One cell's values scatter about the glass's. Springs kept the hot anions from pairing. So fast a quench leaves more disorder than a real glass has, and the composition may really crystallise or unmix. VASP then calculated the cells in r²SCAN+rVV10 at one k-point, without spin. A cell counts as relaxed if no force is over 0.15 eV/Å. A learned potential proposes how the ions follow a strain or a field, and directions in which it slides are pinned. That can leave one cell's modulus a fifth too high. The moduli are Voigt's averages, an upper bound. Neighbours are counted within 1.32 times the cation's usual distance to its three nearest anions, and their means are over the cations. The mean bond length averages each kind of bond's median. The formation energy is from the elements' crystals and molecules, whose runs had their own cutoff and k-meshes, with no correction. The electrons' responses are plain r²SCAN's. The spectrum is of independent electrons on a finer mesh, with the empty bands raised by HSE06's shift. Tauc's line is fitted where α is 30,000 to 200,000 per cm, and no gap is given where it ends well below the cells' lowest transitions. The index is at 633 nm, from ε∞ in a finite field, with that spectrum's dispersion.", "check_against_measurements": {"summary": "Against measurements on dense films and bulk glasses of oxides and oxynitrides, this method's mean error, and its root-mean-square error in a change, were: density 1% low and 5% (45 cases); Young's modulus 18% low and 21% (29 cases); index 1% high and 3% (34 cases); dielectric constant κ 3% low and 37% (76 cases); Tauc gap 13% low and 23% (31 cases, and 1 with no value). Over amorphous materials of all sorts, they were 1% high and 2% for 50 bond lengths, and 1% high and 13% for 53 coordination numbers. No formation energy or thermal conductivity was compared.", "properties": {"density": {"bar": "met", "least_change_taken_as_resolved": "12%"}, "Young's modulus": {"bar": "missed, with an error in a change of 21% (23% among films), against a bar of 11% and 64% for predicting no change", "least_change_taken_as_resolved": "26%"}, "refractive index": {"bar": "missed, with an error in a change of 4.1% among films, against a bar of 3.5% and 19% for predicting no change", "least_change_taken_as_resolved": "7%"}, "dielectric constant κ": {"bar": "missed, with an error in a change of 37% (45% among films), against a bar of 15% and 90% for predicting no change", "least_change_taken_as_resolved": "57%"}, "Tauc gap": {"bar": "missed, with an error in a change of 23%, against a bar of 9% and 39% for predicting no change", "least_change_taken_as_resolved": "26%"}, "mean bond length": {"bar": "missed, with an error in a change of 2.7% among films, against a bar of 2% and 22% for predicting no change", "least_change_taken_as_resolved": "4%"}, "mean coordination number": {"bar": "missed, with an error in a change of 13% (15% among films), against a bar of 10% and 69% for predicting no change", "least_change_taken_as_resolved": "17%"}}}, "doubts": [], "atoms_in_the_cell": {"Hf": 5, "La": 6, "O": 69, "Ta": 20}, "density_g_per_cm3": 8.042, "youngs_modulus_gpa": 115.236, "mean_coordination": 6.452, "mean_bond_length_angstrom": 2.142, "formation_energy_ev_per_atom": -3.319, "static_dielectric_constant": 19.45, "refractive_index": 2.128, "tauc_gap_ev": 4.844, "bulk_modulus_gpa": 105.246, "shear_modulus_gpa": 43.732, "electronic_dielectric_constant": 4.365, "hse06_gap_between_levels_at_gamma_ev": 4.825, "failures": [], "structure_from_the_learned_potential": {"cubic_cell_side_angstrom": 11.203, "positions_angstrom": {"Hf": [[3.881, 2.455, 7.031], [0.18, 1.84, 10.339], [0.117, 5.186, 9.872], [10.525, 0.772, 6.364], [0.26, 1.171, 2.81]], "La": [[0.489, 7.742, 6.915], [7.854, 3.33, 5.812], [6.759, 6.166, 2.651], [4.115, 2.889, 3.006], [4.466, 0.85, 10.612], [3.564, 7.72, 0.119]], "O": [[1.903, 2.85, 6.895], [10.776, 1.188, 8.348], [4.257, 0.504, 7.957], [3.761, 10.228, 0.866], [9.938, 11.004, 3.342], [9.223, 1.673, 10.233], [6.614, 2.145, 10.777], [7.044, 2.132, 3.647], [10.338, 2.933, 6.306], [2.279, 1.448, 2.899], [7.732, 7.056, 9.393], [0.701, 7.673, 4.472], [9.238, 10.666, 7.41], [4.278, 4.337, 6.432], [7.793, 7.581, 1.055], [7.056, 0.119, 8.82], [6.671, 4.597, 9.954], [0.984, 5.291, 7.915], [8.941, 8.632, 4.255], [6.355, 10.024, 0.395], [8.793, 5.21, 2.909], [6.152, 4.904, 4.684], [2.019, 0.686, 10.109], [1.204, 9.741, 8.177], [6.855, 10.32, 3.193], [9.394, 4.586, 9.184], [1.389, 3.422, 9.629], [5.983, 3.983, 1.95], [5.196, 6.73, 7.472], [2.669, 10.374, 6.071], [3.508, 3.079, 0.466], [7.263, 5.328, 7.508], [4.075, 10.508, 3.612], [8.411, 3.663, 0.765], [5.093, 8.144, 2.049], [0.362, 5.648, 2.415], [7.061, 10.458, 5.806], [5.924, 1.82, 6.524], [9.988, 5.543, 6.513], [2.774, 7.818, 7.281], [5.231, 9.472, 7.257], [1.199, 8.493, 11.051], [8.659, 9.555, 10.019], [10.935, 9.856, 5.717], [6.332, 7.471, 4.957], [10.801, 10.722, 10.169], [3.093, 4.935, 2.739], [10.561, 8.426, 2.1], [1.831, 5.749, 10.858], [7.867, 2.634, 8.096], [1.216, 4.948, 4.954], [2.109, 7.425, 2.116], [3.639, 1.646, 5.133], [10.497, 6.938, 8.867], [5.613, 7.769, 10.172], [4.28, 5.65, 9.959], [8.354, 1.092, 1.797], [3.328, 9.545, 9.569], [0.794, 1.035, 4.989], [8.84, 1.16, 5.27], [0.313, 1.055, 0.916], [4.013, 3.018, 9.015], [8.533, 7.876, 6.938], [10.88, 3.655, 0.082], [10.558, 2.986, 2.841], [1.209, 10.3, 3.343], [3.541, 6.603, 4.764], [10.326, 6.128, 0.304], [5.391, 1.197, 1.669]], "Ta": [[4.99, 5.929, 5.758], [5.164, 10.0, 2.094], [0.592, 4.108, 6.503], [6.019, 6.132, 9.082], [8.021, 3.226, 9.791], [6.952, 2.421, 1.463], [2.6, 0.192, 4.453], [8.069, 0.491, 3.564], [3.371, 9.488, 7.613], [8.953, 6.184, 7.944], [2.019, 6.117, 3.598], [6.066, 0.085, 7.271], [7.639, 8.662, 5.523], [10.025, 4.408, 1.76], [1.362, 10.125, 9.966], [10.933, 9.255, 3.943], [3.082, 4.123, 10.256], [0.376, 7.265, 1.175], [9.141, 11.189, 9.147], [7.29, 8.561, 10.842]]}}, "structure_relaxed_by_dft": {"cubic_cell_side_angstrom": 11.001, "positions_angstrom": {"Hf": [[3.969, 2.32, 6.813], [0.246, 1.83, 10.235], [0.129, 5.165, 9.626], [10.175, 0.699, 6.228], [0.28, 1.173, 2.933]], "La": [[1.06, 7.71, 6.88], [7.943, 3.672, 5.366], [6.417, 6.043, 2.401], [4.034, 2.882, 3.151], [4.611, 0.789, 10.189], [3.445, 7.488, 10.813]], "O": [[1.962, 2.72, 6.764], [10.525, 1.008, 8.184], [4.788, 0.411, 7.535], [3.288, 10.011, 0.697], [9.697, 0.117, 3.849], [9.121, 1.606, 10.245], [6.532, 2.126, 10.583], [6.681, 1.975, 3.607], [10.231, 2.776, 6.094], [2.271, 1.382, 3.059], [7.641, 6.967, 9.008], [0.468, 7.487, 4.437], [8.625, 10.608, 7.255], [3.919, 3.968, 5.579], [7.547, 7.398, 0.854], [6.963, 0.092, 8.941], [6.671, 4.569, 9.82], [1.093, 5.237, 7.633], [8.401, 9.1, 4.288], [6.046, 9.81, 0.195], [8.532, 5.111, 2.925], [6.119, 4.915, 4.507], [2.1, 0.921, 9.904], [1.288, 9.58, 8.278], [6.397, 10.058, 3.014], [9.302, 4.468, 8.935], [1.304, 3.401, 9.34], [5.819, 3.803, 1.91], [4.962, 5.968, 7.076], [2.834, 9.791, 6.065], [3.348, 3.164, 0.574], [7.286, 5.095, 7.329], [3.699, 9.926, 3.436], [8.268, 3.519, 0.79], [4.851, 7.91, 1.7], [0.339, 5.59, 2.384], [6.524, 10.568, 5.492], [6.003, 2.406, 6.46], [9.836, 5.307, 6.201], [3.177, 7.701, 7.883], [5.73, 8.751, 7.071], [1.11, 8.33, 10.839], [8.719, 9.288, 9.902], [10.686, 9.576, 5.876], [5.784, 7.433, 4.604], [10.764, 10.661, 10.18], [3.643, 5.406, 3.298], [10.153, 8.355, 2.181], [1.871, 5.636, 10.582], [7.877, 2.256, 8.064], [1.275, 4.591, 4.603], [2.035, 7.313, 2.079], [3.818, 1.238, 5.085], [10.394, 6.859, 8.535], [5.49, 7.623, 9.648], [4.293, 5.448, 9.722], [8.113, 0.851, 1.942], [3.62, 9.744, 9.348], [0.898, 0.864, 5.157], [8.24, 1.27, 5.522], [0.416, 1.161, 1.058], [4.018, 2.87, 8.795], [8.199, 7.617, 6.441], [10.728, 3.662, 0.145], [10.301, 2.972, 2.962], [0.941, 10.085, 3.37], [2.875, 6.82, 5.229], [10.107, 6.102, 0.255], [5.185, 1.04, 1.568]], "Ta": [[4.561, 5.702, 5.271], [4.8, 9.783, 1.883], [0.687, 3.972, 6.282], [5.961, 5.922, 8.719], [8.005, 3.203, 9.703], [6.794, 2.212, 1.493], [2.544, 10.974, 4.512], [7.665, 0.287, 3.742], [3.971, 9.314, 7.528], [8.873, 6.198, 7.565], [1.889, 6.205, 3.661], [6.793, 0.761, 7.093], [6.909, 8.616, 5.492], [9.843, 4.353, 1.804], [1.568, 10.093, 9.988], [10.433, 9.117, 4.065], [3.029, 4.0, 10.02], [0.25, 7.279, 1.2], [9.01, 10.997, 9.121], [7.124, 8.425, 10.452]]}}, "run_times": ["melt and quench on the learned potential PET-MAD-S 1.6 (with VASP's single points, to correct its pressure), 6 runs (96 to 103 atoms): 8,131 to 13,511 s each on 4 vCPUs (AMD EPYC).", "r²SCAN+rVV10 relaxation in VASP, 6 runs (96 to 103 atoms): 2,037 to 11,901 s each on 16 vCPUs (AMD EPYC, Intel Xeon).", "r²SCAN response to a field in VASP, 4 runs (96 to 103 atoms): 1,927 to 4,122 s each on 16 vCPUs (AMD EPYC, Intel Xeon).", "r²SCAN+rVV10 force constants in VASP, 4 runs (96 to 103 atoms): 960 to 1,622 s each on 16 vCPUs (AMD EPYC, Intel Xeon).", "r²SCAN+rVV10 elastic constants in VASP, 6 runs (96 to 103 atoms): 1,303 to 3,896 s each on 16 vCPUs (AMD EPYC, Intel Xeon).", "HSE06 levels in VASP, 4 runs (96 to 103 atoms): 327 to 569 s each on 16 vCPUs (AMD EPYC, Intel Xeon).", "r²SCAN optical spectrum in VASP, 4 runs (96 to 103 atoms): 979 to 1,343 s each on 16 vCPUs (AMD EPYC).", "a step, with no result: 8,186 s on 16 vCPUs (AMD EPYC)."]}